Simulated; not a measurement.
{"formula": "TiSe2", "space_group": "P-3m1", "property": "relaxed structure and ground state", "method": {"name": "r²SCAN+rVV10", "program": "dft", "in_general": "The crystal is relaxed with density functional theory in a plane-wave PAW code, using r²SCAN+rVV10, with spin. That is r²SCAN, a meta-GGA functional, with the nonlocal rVV10 term for dispersion forces. DFT starts from a learned potential's guess (PET-MAD or PET-OMat) where that lies near the starting structure, and from the starting structure too where the guess goes far. A few collinear magnetic orders are tried wherever a moment survives, and the relaxation keeps the starting symmetry unless such an order lowers it. All this is at 0 K, for perfectly ordered crystals, without zero-point energy, spin–orbit coupling or a Hubbard U."}, "structure": {"cell": {"a": 3.543, "c": 6.083}, "sites": [["Ti", "1a", 0, 0, 0], ["Se", "2d", "1/3", "2/3", 0.2501]], "relaxed_in": "r²SCAN+rVV10", "starting_structure": "a measured one from the Crystallography Open Database", "before_relaxation": {"space_group": "P-3m1", "cell": {"a": 3.548, "c": 5.998}, "sites": [["Ti", "1a", 0, 0, 0], ["Se", "2d", "1/3", "2/3", 0.25]]}}, "values": {"volume_Å3_per_atom": 22.05, "density_g_per_cm3": 5.17, "formation_energy_eV_per_atom": -1.304, "cohesive_energy_eV_per_atom": 4.74, "band_gap_eV": 0.0, "magnetic_order": "none"}, "measured": ["Measured at an unlisted temperature: a = 3.548 Å and c = 5.998 Å (Angewandte Chemie (German Edition) 60, 68, 1948; COD 1537860). The relaxed volume is 1.1% larger. In the measured cell, the relaxed fractional coordinates put every atom within 0.01 Å of its measured place."], "notes_on_the_results": {"notes": ["Relaxed TiSe₂: space group P-3m1, 3 atoms in the primitive cell, 22.05 Å³ per atom, 5.17 g/cm³", "Neighbours: Ti has 6 Se at 2.55 Å [TiSe₆ octahedron]. Se has 3 Ti at 2.55 Å. The shortest Ti–Ti distance is 3.54 Å.", "The strongest bonds, judged by their lengths, form layers, and the shortest contact between those is Se–Se at 3.66 Å.", "Formation energy: −1.304 eV per atom, from ω-Ti (space group P6/mmm, lower in r²SCAN+rVV10 than its usual form) and trigonal Se (space group P3_121).", "Magnetism: no moments. No lower state came from starting with parallel spins.", "Band gap (r²SCAN+rVV10): none, as the valence and conduction bands overlap, by at least 0.38 eV. The density of states at the Fermi level, averaged over about 0.1 eV, is 0.18 per eV per atom."]}, "run_times": {"this_calculation": ["r²SCAN+rVV10 single point, 4 runs (3 atoms): from 4 s (576 k-points, light settings) to 18 s (196 k-points, spin-polarised) on 4 vCPUs (AMD EPYC), summing to 49 s.", "r²SCAN+rVV10 relaxation (3 atoms, 648 k-points, 7 steps): 36 s on 4 vCPUs (AMD EPYC).", "r²SCAN+rVV10 relaxation (3 atoms, 3,600 k-points, 6 steps): 25 s on 16 vCPUs (AMD EPYC).", "r²SCAN+rVV10 single point with band energies, 2 runs (3 atoms, 847 k-points): 10 s (bands at 26 k-points) and 15 s (bands at 348 k-points) on 4 vCPUs.", "r²SCAN+rVV10 single point with band energies (3 atoms, 847 k-points, bands at 1,356 k-points): 8 s on 16 vCPUs (AMD EPYC).", "Together these used 16 vCPU-minutes."]}}